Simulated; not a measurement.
{"formula": "Mg5CuAg2", "space_group": "Pbam", "property": "orbital make-up of the electronic states", "method": {"name": "r²SCAN, with Löwdin's projections of the states", "program": "our DFT code", "known_error": "In our tests on 61 crystals, our DFT code and VASP agreed within 0.05 eV on a centre and 1 point on a share nine times in ten, but another choice of orbitals often changes a share by 10 to 60% of itself, and typically moves a centre by 0.1 eV, or by 0.3 for an early metal's d and 0.7 for a metal's p."}, "notes": ["Our DFT code projects the states on free atoms' orbitals, made orthogonal by Löwdin's method, and our own script averages over energy, so counts and shares are approximate.", "A shell's centre is the mean energy of the middle 80% of its filled states, over all its element's atoms, and its marks are the means around their 10% and 90% points. Its count includes its share of the bonds, so a formally empty shell has one too.", "Energies are from the Fermi level, and states are counted down to −12 eV. A shell may have gaps between its marks, so its centre is a mean and needn't be a level. Weight in a distant band can pull a mark far out, and the centre too.", "Densities of states are of both spins, and are converged to about 5%, except beside narrow peaks and in dips. Those at the Fermi level are averaged over about 0.1 eV, so beside a steep edge they take in its tail."], "caution": "Some of these results are doubtful; see the notes after them.", "structure": {"cell": {"a": 5.781, "b": 11.173, "c": 4.528}, "sites": [["Mg", "2a", 0, 0, 0], ["Mg", "4g", 0.1166, 0.2687, 0], ["Mg", "4h", 0.1623, 0.6089, 0.5], ["Cu", "2c", 0, 0.5, 0], ["Ag", "4h", 0.1529, 0.8693, 0.5]], "relaxed_in": "r²SCAN", "starting_structure": "a calculated one from the Alexandria database"}, "values": {"filled_shells": {"Cu 3d": {"electrons_per_atom": 9.9, "centre_eV": -3.13, "lower_mark_eV": -3.5, "upper_mark_eV": -2.7}, "Ag 4d": {"electrons_per_atom": 9.9, "centre_eV": -5.47, "lower_mark_eV": -5.9, "upper_mark_eV": -4.9}}, "states_at_the_fermi_level_per_eV_per_atom": 0.3, "mean_states_per_eV_per_atom_in_ranges_from_the_fermi_level": {"−1.5 to 0 eV": 0.32, "−0.3 to 0 eV": 0.3, "0 to 0.3 eV": 0.28, "0 to 1.5 eV": 0.28}, "shares_at_the_fermi_level_percent": {"Cu 3d": 2, "Ag 4d": 2, "the rest": 96}, "states_at_the_fermi_level_per_eV_per_atom_of_its_element": {"Cu 3d": 0.048, "Ag 4d": 0.023}}, "ground_state": {"method": "r²SCAN", "program": "our DFT code", "energy_above_hull_meV_per_atom": 36, "magnetic_order": "none"}, "notes_on_the_results": {"notes": ["Within 1.5 eV of the Fermi level the density of states, per eV and atom and averaged over about 0.1 eV, is highest (0.35) at the lower end of that range. Within 1.5 eV of the Fermi level it is lowest (0.26) at +1.05 eV.", "The rest of the states lies in shells that aren't named, such as most elements' outer s, or in no orbital, as between the atoms. At the Fermi level it is so large that the named shells are a poor description. Most metals' empty p shells aren't projected on, so their neighbours' counts and shares take in part of that weight."]}, "run_times": {"this_property": ["Our DFT code, r²SCAN single point with density of states (16 atoms, 192 k-points, 1,080-point k-mesh for the density of states): 63 s on 16 vCPUs (Intel Xeon)."]}}